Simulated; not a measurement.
{"series": "Ions by the loss of H from CHFIₙ, in the gas", "what_changes": "the number of I ligands, n", "about": "These values are gathered from the members' own records, and the series may have further members that aren't given here. A pair of members is compared in the methods that have both. The methods disagree on it if two put it in opposite orders, each by more than any stated margin, and it's otherwise too close to tell if one is within that margin. Signs are counted likewise. A percentage is null where the mean size is within the margin. Agreement between methods doesn't show that they're right.", "quantities": [{"quantity": "the threshold at 0 K of dissociative attachment, with the electron on what is lost, in eV", "methods_and_checks": ["A threshold is the least energy that an electron has to bring for the parts at rest, with no barrier or resonance calculated, and a negative one means that the step gives out energy. Single points in PySCF, in a triple-zeta basis with diffuse functions (quadruple zeta for CCSD(T)), on ωB97X-D3(BJ) structures, with a shared spin–orbit shift and, unless the value is vertical, zero-point energy. A member may never have been made. Each ion has the lowest form that any start reached. Other isomers weren't searched for, and may lie lower. Thresholds of attachment aren't checked against measurements."], "members": [{"member": "e⁻ + CHFI → CFI + H⁻", "ωB97M-V": 2.56, "PBE0-D3(BJ)": 2.89, "r²SCAN-D4": 2.77, "B2GP-PLYP-D3(BJ)": 2.88, "CCSD(T)": 2.58}, {"member": "e⁻ + CHFI2 → CFI2 + H⁻", "ωB97M-V": 3.26, "PBE0-D3(BJ)": 3.25, "r²SCAN-D4": 3.08, "B2GP-PLYP-D3(BJ)": 3.42, "CCSD(T)": 3.28}], "agreement": {"margin": 0.05, "all methods": {"on_each_member's_sign": {"agree": 2, "disagree": 0}, "on_each_pair's_order": {"agree": 1, "disagree": 0}}, "PBE0-D3(BJ) against ωB97M-V": {"on_each_member's_sign": {"agree": 2, "disagree": 0}, "on_each_pair's_order": {"agree": 1, "disagree": 0}, "mean_difference": 0.16, "mean_absolute_difference_as_percent_of_the_mean_size": 5.8, "mean_absolute_difference_in_changes_between_members_as_percent_of_their_mean_size": 48.6}, "r²SCAN-D4 against ωB97M-V": {"on_each_member's_sign": {"agree": 2, "disagree": 0}, "on_each_pair's_order": {"agree": 1, "disagree": 0}, "mean_difference": 0.015, "mean_absolute_difference_as_percent_of_the_mean_size": 6.7, "mean_absolute_difference_in_changes_between_members_as_percent_of_their_mean_size": 55.7}, "B2GP-PLYP-D3(BJ) against ωB97M-V": {"on_each_member's_sign": {"agree": 2, "disagree": 0}, "on_each_pair's_order": {"agree": 1, "disagree": 0}, "mean_difference": 0.24, "mean_absolute_difference_as_percent_of_the_mean_size": 8.2, "mean_absolute_difference_in_changes_between_members_as_percent_of_their_mean_size": 22.9}, "CCSD(T) against ωB97M-V": {"on_each_member's_sign": {"agree": 2, "disagree": 0}, "on_each_pair's_order": {"agree": 1, "disagree": 0}, "mean_difference": 0.02, "mean_absolute_difference_as_percent_of_the_mean_size": 0.7, "mean_absolute_difference_in_changes_between_members_as_percent_of_their_mean_size": 0.0}}}, {"quantity": "the threshold at 0 K of dissociative ionisation, in eV", "methods_and_checks": ["A threshold is the least energy that an electron has to bring for the parts at rest, with no barrier or resonance calculated, and a negative one means that the step gives out energy. Single points in PySCF, in a triple-zeta basis with diffuse functions (quadruple zeta for CCSD(T)), on ωB97X-D3(BJ) structures, with a shared spin–orbit shift and, unless the value is vertical, zero-point energy. A member may never have been made. Each ion has the lowest form that any start reached. Other isomers weren't searched for, and may lie lower. The check that follows covers only the members that are marked as within it. On 16 measured thresholds of dissociative ionisation (of halomethanes, three hydrides and three carbonyls), ωB97M-V is off by a mean of 0.25 eV (2.1%), which passes the limit of 3% that was set beforehand, as do its trends."], "members": [{"member": "e⁻ + CHFI → CFI⁺ + H + 2 e⁻", "ωB97M-V": 12.65, "PBE0-D3(BJ)": 12.62, "r²SCAN-D4": 12.56, "B2GP-PLYP-D3(BJ)": 12.57, "CCSD(T)": 12.61}, {"member": "e⁻ + CHFI2 → CFI2⁺ + H + 2 e⁻", "note": "It's within the check.", "ωB97M-V": 11.68, "PBE0-D3(BJ)": 11.54, "r²SCAN-D4": 11.45, "B2GP-PLYP-D3(BJ)": 11.52, "CCSD(T)": 11.65}], "agreement": {"margin": 0.05, "all methods": {"on_each_member's_sign": {"agree": 2, "disagree": 0}, "on_each_pair's_order": {"agree": 1, "disagree": 0}}, "PBE0-D3(BJ) against ωB97M-V": {"on_each_member's_sign": {"agree": 2, "disagree": 0}, "on_each_pair's_order": {"agree": 1, "disagree": 0}, "mean_difference": -0.085, "mean_absolute_difference_as_percent_of_the_mean_size": 0.7, "mean_absolute_difference_in_changes_between_members_as_percent_of_their_mean_size": 11.3}, "r²SCAN-D4 against ωB97M-V": {"on_each_member's_sign": {"agree": 2, "disagree": 0}, "on_each_pair's_order": {"agree": 1, "disagree": 0}, "mean_difference": -0.16, "mean_absolute_difference_as_percent_of_the_mean_size": 1.3, "mean_absolute_difference_in_changes_between_members_as_percent_of_their_mean_size": 14.4}, "B2GP-PLYP-D3(BJ) against ωB97M-V": {"on_each_member's_sign": {"agree": 2, "disagree": 0}, "on_each_pair's_order": {"agree": 1, "disagree": 0}, "mean_difference": -0.12, "mean_absolute_difference_as_percent_of_the_mean_size": 1.0, "mean_absolute_difference_in_changes_between_members_as_percent_of_their_mean_size": 8.2}, "CCSD(T) against ωB97M-V": {"on_each_member's_sign": {"agree": 2, "disagree": 0}, "on_each_pair's_order": {"agree": 1, "disagree": 0}, "mean_difference": -0.035, "mean_absolute_difference_as_percent_of_the_mean_size": 0.3, "mean_absolute_difference_in_changes_between_members_as_percent_of_their_mean_size": 1.0}}}, {"quantity": "the threshold at 0 K of dissociative attachment, with the electron on what remains, in eV", "methods_and_checks": ["A threshold is the least energy that an electron has to bring for the parts at rest, with no barrier or resonance calculated, and a negative one means that the step gives out energy. Single points in PySCF, in a triple-zeta basis with diffuse functions (quadruple zeta for CCSD(T)), on ωB97X-D3(BJ) structures, with a shared spin–orbit shift and, unless the value is vertical, zero-point energy. A member may never have been made. Each ion has the lowest form that any start reached. Other isomers weren't searched for, and may lie lower. Thresholds of attachment aren't checked against measurements."], "members": [{"member": "e⁻ + CHFI → CFI⁻ + H", "ωB97M-V": 1.74, "PBE0-D3(BJ)": 1.78, "r²SCAN-D4": 1.7, "B2GP-PLYP-D3(BJ)": 1.76, "CCSD(T)": 1.76}, {"member": "e⁻ + CHFI2 → CFI2⁻ + H", "ωB97M-V": 1.55, "PBE0-D3(BJ)": 1.47, "r²SCAN-D4": 1.29, "B2GP-PLYP-D3(BJ)": 1.51, "CCSD(T)": 1.49}], "agreement": {"margin": 0.05, "all methods": {"on_each_member's_sign": {"agree": 2, "disagree": 0}, "on_each_pair's_order": {"agree": 1, "disagree": 0}}, "PBE0-D3(BJ) against ωB97M-V": {"on_each_member's_sign": {"agree": 2, "disagree": 0}, "on_each_pair's_order": {"agree": 1, "disagree": 0}, "mean_difference": -0.02, "mean_absolute_difference_as_percent_of_the_mean_size": 3.6, "mean_absolute_difference_in_changes_between_members_as_percent_of_their_mean_size": 63.2}, "r²SCAN-D4 against ωB97M-V": {"on_each_member's_sign": {"agree": 2, "disagree": 0}, "on_each_pair's_order": {"agree": 1, "disagree": 0}, "mean_difference": -0.15, "mean_absolute_difference_as_percent_of_the_mean_size": 9.1, "mean_absolute_difference_in_changes_between_members_as_percent_of_their_mean_size": 115.8}, "B2GP-PLYP-D3(BJ) against ωB97M-V": {"on_each_member's_sign": {"agree": 2, "disagree": 0}, "on_each_pair's_order": {"agree": 1, "disagree": 0}, "mean_difference": -0.01, "mean_absolute_difference_as_percent_of_the_mean_size": 1.8, "mean_absolute_difference_in_changes_between_members_as_percent_of_their_mean_size": 31.6}, "CCSD(T) against ωB97M-V": {"on_each_member's_sign": {"agree": 2, "disagree": 0}, "on_each_pair's_order": {"agree": 1, "disagree": 0}, "mean_difference": -0.02, "mean_absolute_difference_as_percent_of_the_mean_size": 2.4, "mean_absolute_difference_in_changes_between_members_as_percent_of_their_mean_size": 42.1}}}]}